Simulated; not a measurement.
{"material": "amorphous SrTiO₃ on GaN", "family": "amorphous insulators on GaN and silicon carbide", "design": {"channel": "GaN", "host": "Ti", "guest": "Sr", "share": 0.5, "nitrogen": 0}, "what": "one cell of amorphous SrTiO₃", "formula": "Sr21Ti21O63", "method": "Quenched from the melt with the learned potential PET-MAD, which also gave the vibrations, and relaxed with its cell in r²SCAN (our DFT code). The gap with vibrations is from one snapshot, so its difference from the gap at rest is noisy. A gap is at Γ. It passes over one filled level for every 20 anions, and up to as many empty ones that are spread over fewer than ten atoms. The optical permittivity is from r²SCAN in VASP.", "check_against_measurements": {"summary": "Barriers for holes were compared with 18 photoemission values from three groups, mostly of simple oxides on GaN. A change of insulator within one group's values was 0.63 eV off, against 1.03 eV for predicting no change, but among the metal oxides alone it was hardly better than predicting no change. Barriers for electrons failed the same check (1.6 eV off, no better than no change), and oxynitrides, the interface's own dipole and the other properties are unchecked.", "properties": {"barrier for holes": {"bar": "missed, with an error in a change of 0.63 eV, where 0.5 was allowed and predicting no change gives 1.03", "least_change_taken_as_resolved": "0.65 eV"}}, "failed": {"barrier for electrons": "an error in a change of 1.63 eV, against a bar of 0.50 and 1.60 for predicting no change"}}, "known_limit": "Against 12 measured cases on GaN and SiC, ten of this method's conduction edges were within about 0.8 eV, as often high as low. MgO's was about 3 eV too low, and that of an oxide of Al and Ti 1.5 eV too high. So a change in the barrier for electrons between insulators was no better than predicting none.", "caveats": ["By our own rule, a cell is partly crystallised if its cations' strongest Bragg peak is over half a perfect crystal's. Glassy ones have 0.15 to 0.4 of it, and some lie between.", "The hybrid's gaps of these glasses can miss those of real films by about 2 eV either way. Silica's is 9.9 eV against a measured 8.9 (Afanas'ev and Stesmans, 2000), and MgO's barriers on GaN are 2.3 eV for holes and 0.1 for electrons, against a measured 1.2 and 2.8 (Supardan and colleagues, 2019)."], "quench_ps": 13.8, "partly_crystallised": false, "density_g_cm3": 3.807, "optical_permittivity_zz": 3.451, "gap_ev": {"r2scan": 4.209, "hse06": 5.44, "dielectric_dependent_pbe0": 6.619, "dielectric_dependent_pbe0_with_vibrations": 6.195}, "cations": {"Sr": {"anions_around": 6.476, "median_bond_angstrom": 2.56}, "Ti": {"anions_around": 4.714, "median_bond_angstrom": 1.867}}, "largest_force_left_ev_angstrom": 0.053, "structure_from_learned_potential": {"lattice_angstrom": [[11.889, 0.0, 0.0], [0.0, 11.889, 0.0], [0.0, 0.0, 11.889]], "sites_fractional": [["O", 0.9805, 0.8077, 0.1285], ["Sr", 0.6515, 0.7793, 0.5607], ["Ti", 0.156, 0.6735, 0.5311], ["Ti", 0.2193, 0.783, 0.1056], ["Sr", 0.9841, 0.3542, 0.6076], ["Sr", 0.3531, 0.9569, 0.567], ["O", 0.8628, 0.5922, 0.7339], ["O", 0.6264, 0.8808, 0.9419], ["O", 0.8655, 0.2489, 0.1739], ["O", 0.168, 0.315, 0.7069], ["O", 0.3033, 0.316, 0.0207], ["O", 0.8457, 0.9692, 0.9218], ["Ti", 0.0093, 0.7495, 0.2638], ["Ti", 0.6967, 0.0288, 0.9582], ["O", 0.0522, 0.7374, 0.4406], ["Ti", 0.168, 0.8849, 0.3992], ["Sr", 0.0037, 0.3816, 0.2597], ["Ti", 0.7235, 0.5513, 0.6879], ["Sr", 0.0309, 0.0288, 0.1533], ["Sr", 0.8956, 0.6043, 0.4435], ["O", 0.2536, 0.5608, 0.4765], ["O", 0.718, 0.5822, 0.5391], ["O", 0.8544, 0.7843, 0.3319], ["O", 0.648, 0.6789, 0.7374], ["O", 0.511, 0.0762, 0.3339], ["Sr", 0.1293, 0.3198, 0.9123], ["Ti", 0.2604, 0.4469, 0.3633], ["O", 0.1411, 0.1799, 0.2981], ["O", 0.6986, 0.2352, 0.4637], ["Ti", 0.2918, 0.2315, 0.6882], ["O", 0.1786, 0.6643, 0.0239], ["O", 0.8414, 0.0106, 0.2545], ["Ti", 0.1739, 0.2227, 0.4366], ["O", 0.3975, 0.334, 0.6693], ["O", 0.4934, 0.8505, 0.4625], ["Ti", 0.391, 0.2153, 0.9482], ["O", 0.5458, 0.543, 0.9948], ["Sr", 0.3226, 0.5259, 0.0827], ["Ti", 0.7287, 0.3825, 0.4892], ["O", 0.032, 0.0146, 0.7634], ["O", 0.9962, 0.7326, 0.8444], ["O", 0.6149, 0.4658, 0.7751], ["O", 0.9879, 0.3911, 0.0419], ["Ti", 0.5424, 0.4457, 0.2884], ["Sr", 0.3494, 0.1872, 0.2237], ["O", 0.654, 0.523, 0.2085], ["O", 0.4144, 0.1129, 0.051], ["O", 0.0785, 0.5063, 0.8235], ["O", 0.1958, 0.4551, 0.2322], ["Sr", 0.6927, 0.1706, 0.253], ["Ti", 0.9201, 0.094, 0.8567], ["O", 0.7671, 0.3863, 0.6394], ["O", 0.4326, 0.8894, 0.7591], ["O", 0.4035, 0.5185, 0.289], ["Ti", 0.5011, 0.4573, 0.87], ["Sr", 0.7965, 0.7843, 0.8387], ["O", 0.8605, 0.4058, 0.4204], ["Sr", 0.1517, 0.858, 0.8359], ["Ti", 0.8754, 0.2869, 0.0335], ["O", 0.6621, 0.0343, 0.1005], ["O", 0.5259, 0.0743, 0.6287], ["O", 0.7574, 0.3991, 0.004], ["Sr", 0.7422, 0.0816, 0.5871], ["O", 0.9824, 0.6028, 0.2463], ["O", 0.1654, 0.6995, 0.688], ["O", 0.9987, 0.1719, 0.9657], ["O", 0.7883, 0.1727, 0.9455], ["O", 0.321, 0.3061, 0.3876], ["O", 0.1398, 0.9508, 0.5528], ["O", 0.583, 0.4255, 0.4344], ["Sr", 0.4733, 0.9304, 0.0859], ["Ti", 0.5523, 0.9861, 0.7503], ["Sr", 0.3884, 0.7254, 0.33], ["Ti", 0.8715, 0.9321, 0.376], ["O", 0.3695, 0.7514, 0.1163], ["O", 0.7097, 0.9452, 0.431], ["O", 0.262, 0.7837, 0.4845], ["O", 0.1762, 0.7743, 0.2611], ["O", 0.2732, 0.9724, 0.3512], ["O", 0.2845, 0.1568, 0.5505], ["O", 0.0283, 0.9282, 0.3332], ["O", 0.528, 0.31, 0.2339], ["O", 0.9069, 0.9766, 0.5322], ["Sr", 0.4999, 0.7273, 0.868], ["Sr", 0.2634, 0.4965, 0.6857], ["Sr", 0.6909, 0.2768, 0.8071], ["Ti", 0.0248, 0.6182, 0.7438], ["O", 0.3061, 0.1615, 0.828], ["O", 0.5094, 0.3099, 0.908], ["O", 0.1242, 0.3691, 0.4382], ["O", 0.5709, 0.8467, 0.2436], ["O", 0.3805, 0.5429, 0.8433], ["O", 0.0418, 0.5607, 0.5875], ["Sr", 0.9852, 0.6037, 0.0208], ["Sr", 0.4855, 0.2355, 0.491], ["O", 0.0526, 0.1707, 0.5343], ["O", 0.5912, 0.094, 0.8586], ["Sr", 0.7581, 0.8327, 0.1448], ["Ti", 0.6895, 0.5267, 0.0582], ["Ti", 0.5683, 0.9385, 0.3633], ["Ti", 0.0289, 0.0353, 0.6044], ["O", 0.6829, 0.9207, 0.7053], ["O", 0.1987, 0.9139, 0.0341], ["O", 0.7687, 0.651, 0.025], ["O", 0.8718, 0.169, 0.7328]]}, "structure_after_r2scan": {"lattice_angstrom": [[11.987, -0.08, 0.228], [-0.08, 11.878, -0.03], [0.228, -0.03, 11.809]], "sites_fractional": [["O", 0.9736, 0.8048, 0.1233], ["Sr", 0.6425, 0.7714, 0.5681], ["Ti", 0.1555, 0.6789, 0.5256], ["Ti", 0.2232, 0.7846, 0.094], ["Sr", 0.9821, 0.3633, 0.6098], ["Sr", 0.3526, 0.9573, 0.5696], ["O", 0.8617, 0.5901, 0.7314], ["O", 0.6347, 0.8704, 0.9568], ["O", 0.8776, 0.2419, 0.1733], ["O", 0.1693, 0.3258, 0.7017], ["O", 0.2926, 0.3285, 0.0218], ["O", 0.8478, 0.9662, 0.916], ["Ti", 0.0099, 0.7496, 0.2567], ["Ti", 0.7005, 0.0212, 0.9646], ["O", 0.0554, 0.7416, 0.4348], ["Ti", 0.1732, 0.887, 0.3848], ["Sr", 0.0099, 0.3851, 0.259], ["Ti", 0.7222, 0.547, 0.6907], ["Sr", 0.0283, 0.0283, 0.1443], ["Sr", 0.8975, 0.6082, 0.4439], ["O", 0.259, 0.5682, 0.4767], ["O", 0.7187, 0.579, 0.542], ["O", 0.8576, 0.7809, 0.332], ["O", 0.645, 0.6713, 0.7453], ["O", 0.5182, 0.0721, 0.354], ["Sr", 0.1293, 0.3318, 0.9087], ["Ti", 0.2636, 0.452, 0.3652], ["O", 0.15, 0.1771, 0.3116], ["O", 0.7008, 0.2364, 0.4633], ["Ti", 0.2902, 0.2399, 0.6929], ["O", 0.179, 0.6651, 0.0165], ["O", 0.8434, 0.0081, 0.2554], ["Ti", 0.1778, 0.2321, 0.4452], ["O", 0.3977, 0.3434, 0.679], ["O", 0.4919, 0.8456, 0.4683], ["Ti", 0.3745, 0.2191, 0.9589], ["O", 0.5454, 0.5307, 0.9894], ["Sr", 0.3233, 0.5282, 0.0817], ["Ti", 0.7319, 0.3839, 0.4898], ["O", 0.0317, 0.0195, 0.7552], ["O", 0.9902, 0.7363, 0.8414], ["O", 0.6105, 0.4548, 0.7711], ["O", 0.9873, 0.3959, 0.0428], ["Ti", 0.5437, 0.4391, 0.29], ["Sr", 0.3567, 0.1599, 0.2523], ["O", 0.6565, 0.5098, 0.2018], ["O", 0.3925, 0.1139, 0.061], ["O", 0.0751, 0.5133, 0.8175], ["O", 0.1986, 0.4674, 0.2372], ["Sr", 0.6992, 0.1706, 0.2553], ["Ti", 0.9163, 0.096, 0.8516], ["O", 0.7674, 0.3834, 0.64], ["O", 0.434, 0.8859, 0.7638], ["O", 0.4096, 0.5173, 0.2873], ["Ti", 0.4924, 0.4486, 0.8642], ["Sr", 0.7918, 0.7799, 0.8397], ["O", 0.8649, 0.4086, 0.4201], ["Sr", 0.1427, 0.864, 0.8344], ["Ti", 0.8816, 0.2845, 0.0327], ["O", 0.6632, 0.0313, 0.109], ["O", 0.5269, 0.0795, 0.6378], ["O", 0.7601, 0.3902, 0.9975], ["Sr", 0.7408, 0.0799, 0.5835], ["O", 0.9814, 0.6023, 0.2427], ["O", 0.1614, 0.7095, 0.6822], ["O", 0.9983, 0.1807, 0.9545], ["O", 0.7897, 0.1668, 0.9512], ["O", 0.3233, 0.3114, 0.3939], ["O", 0.1442, 0.9645, 0.5332], ["O", 0.588, 0.4276, 0.4351], ["Sr", 0.4766, 0.9379, 0.0892], ["Ti", 0.5509, 0.9856, 0.754], ["Sr", 0.3912, 0.7287, 0.3211], ["Ti", 0.8759, 0.9296, 0.3744], ["O", 0.3746, 0.7558, 0.0946], ["O", 0.7115, 0.9329, 0.4339], ["O", 0.2613, 0.7911, 0.4736], ["O", 0.1766, 0.7707, 0.2486], ["O", 0.2869, 0.9608, 0.3222], ["O", 0.2891, 0.161, 0.5563], ["O", 0.0317, 0.9264, 0.3229], ["O", 0.5297, 0.2987, 0.247], ["O", 0.9093, 0.983, 0.5262], ["Sr", 0.4947, 0.724, 0.884], ["Sr", 0.2658, 0.5084, 0.6871], ["Sr", 0.6882, 0.2705, 0.818], ["Ti", 0.0216, 0.6237, 0.739], ["O", 0.2921, 0.1731, 0.8356], ["O", 0.4999, 0.3021, 0.9109], ["O", 0.1257, 0.3766, 0.439], ["O", 0.5661, 0.8433, 0.2457], ["O", 0.3773, 0.5429, 0.8486], ["O", 0.0419, 0.5673, 0.582], ["Sr", 0.9832, 0.6062, 0.0176], ["Sr", 0.4901, 0.2427, 0.4981], ["O", 0.0525, 0.1814, 0.5431], ["O", 0.5917, 0.0817, 0.8726], ["Sr", 0.755, 0.8219, 0.1482], ["Ti", 0.6878, 0.5165, 0.0498], ["Ti", 0.5725, 0.9324, 0.3697], ["Ti", 0.0307, 0.0402, 0.5971], ["O", 0.6789, 0.9181, 0.7058], ["O", 0.1886, 0.9144, 0.0282], ["O", 0.7675, 0.6421, 0.0206], ["O", 0.8609, 0.1656, 0.7318]]}, "run_times": ["r²SCAN and HSE06 on the channel's crystal in our DFT code (4 atoms): 11 s on 16 vCPUs (Intel Xeon).", "melt, quench and vibrations of the glass with PET-MAD, 6 runs (105 atoms): 3,037 to 3,179 s each on 4 vCPUs (AMD EPYC).", "r²SCAN relaxation of the glass in our DFT code, 6 runs (105 atoms): 158 to 1,038 s each on 16 vCPUs (AMD EPYC, Intel Xeon).", "levels of the glass in our DFT code, once with HSE06 and twice with dielectric-dependent PBE0, 6 runs (105 atoms): 430 to 1,844 s each on 16 vCPUs (AMD EPYC, Intel Xeon).", "melt and quench of the insulator on the channel with PET-MAD, 10 runs (287 atoms): 1,172 to 1,411 s each on 16 vCPUs (AMD EPYC).", "r²SCAN relaxation of the stack in our DFT code, 10 runs (377 atoms): 558 to 1,565 s each on 16 vCPUs (Intel Xeon)."]}